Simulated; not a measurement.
{"formula": "La2MgSnO6", "space_group": "P2_1/c", "property": "electronic permittivity and Born charges", "method": {"name": "HSE06 perturbation theory, with the ions held, on the structure from r²SCAN", "program": "dft", "known_error": "In our tests of HSE06 on 19 crystals without moments, the electronic permittivity was typically 2% from the measured one, and at worst 35% too low."}, "notes": ["The indices and the reflectance, at normal incidence, hold well below the gap and above the vibrations, and the polarisability is by Clausius and Mossotti's relation. A single permittivity is a mean over directions, and the single index and the reflectance follow from the mean electronic permittivity. The principal indices are listed lowest first, and the birefringence is their spread.", "Tensors have x along a and y in the plane of a and b, and a Born tensor is that of the atom at its site's listed position, with a row for each direction of the field. An element's sites are numbered in the structure's order.", "The structure's stability wasn't tested in HSE06.", "The values leave out spin–orbit coupling.", "The remaining notes are on the crystal's structure and ground state.", "The gap in r²SCAN is typically 20 to 30% too narrow, by our tests."], "caution": "The crystal's structure or ground state is in some doubt; see the notes after the results.", "values": {"electronic_permittivity": 4.02, "refractive_index": 2.0, "principal_refractive_indices": [1.988, 2.002, 2.022], "birefringence": 0.034, "reflectance_below_the_gap": 0.112, "electronic_polarisability_Å3_per_formula_unit": 15.5, "electronic_permittivity_tensor": [[4.08, 0, 0.02], [0, 4.01, 0], [0.02, 0, 3.96]], "born_charges_e": [{"site": "La", "mean": 4.13, "tensor": [[4.34, 0.27, 0.11], [0.08, 4.13, -0.01], [-0.08, 0.11, 3.94]]}, {"site": "Mg", "mean": 2.23, "tensor": [[2.22, 0.07, -0.07], [0.03, 2.23, 0.08], [-0.02, 0.05, 2.23]]}, {"site": "Sn", "mean": 3.83, "tensor": [[3.84, -0.04, -0.17], [0.3, 3.78, -0.15], [0.36, 0.02, 3.88]]}, {"site": "O1", "mean": -2.38, "tensor": [[-2.47, -0.05, -0.05], [-0.05, -2.33, 0], [-0.1, -0.07, -2.33]]}, {"site": "O2", "mean": -2.38, "tensor": [[-2.26, 0.04, -0.13], [0.01, -2.58, -0.25], [-0.15, -0.26, -2.32]]}, {"site": "O3", "mean": -2.4, "tensor": [[-2.63, 0.33, 0.18], [0.27, -2.23, 0.08], [0.16, 0.07, -2.34]]}]}, "structure": {"cell": {"a": 5.64, "b": 5.732, "c": 9.804, "beta": 124.98}, "sites": [["La", "4e", 0.2389, 0.0412, 0.7496], ["Mg", "2a", 0, 0, 0], ["Sn", "2d", 0.5, 0, 0.5], ["O", "4e", 0.1613, 0.2066, 0.4519], ["O", "4e", 0.245, 0.7097, 0.4507], ["O", "4e", 0.3426, 0.0268, 0.2516]], "relaxed_in": "r²SCAN", "starting_structure": "a calculated one from the Materials Project"}, "ground_state": {"method": "r²SCAN", "program": "dft", "energy_above_hull_meV_per_atom": 0, "magnetic_order": "none"}, "notes_on_the_results": {"notes": ["The remaining notes are on the crystal's structure and ground state.", "Learned potentials relaxed some other structures of this formula and put them higher, and DFT didn't calculate them, so one may still be lower."]}, "run_times": {"this_property": ["HSE06 single point (20 atoms, 12 k-points): 15 s on 16 vCPUs (AMD EPYC).", "HSE06 DFPT permittivity and Born charges with their ground state (20 atoms, 12 k-points, further k-points of its own for the field's response): 85 s on 16 vCPUs (AMD EPYC).", "Together these used 27 vCPU-minutes."]}}